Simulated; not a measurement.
{"formula": "K2NHS2O6", "space_group": "C2/c", "property": "lattice thermal conductivity", "of": {"temperature_K": 300}, "method": {"name": "harmonic phonons by finite displacements in r²SCAN", "program": "Our DFT code for the forces and phonopy 4.13 for the interpolation, with our own scripts for the force constants and sums", "known_error": "In our tests of r²SCAN, 11 of 136 crystals with a measured structure had an imaginary mode, and in 7 crystals whose lowest mode was at 20i to 73i cm⁻¹, VASP's lay within 9 cm⁻¹ of it."}, "notes": ["The remaining notes are on the crystal's structure and ground state.", "A real form can lie above another if it is made at high pressure or temperature. DFT can also misrank two forms, as r²SCAN puts rutile above anatase, and hcp Co above bcc.", "The gap in r²SCAN is typically 20 to 30% too narrow, by our tests."], "caution": "Some of these results are doubtful; see the notes after them.", "values": {"conductivity_W_per_m_K": null}, "structure": {"cell": {"a": 12.408, "b": 7.608, "c": 7.069, "beta": 89.83}, "sites": [["K", "8f", 0.1568, 0.1355, 0.3615], ["N", "4e", 0, 0.5797, 0.25], ["H", "4e", 0, 0.4467, 0.25], ["S", "8f", 0.0996, 0.3245, 0.8674], ["O", "8f", 0.0536, 0.2351, 0.032], ["O", "8f", 0.1481, 0.1983, 0.7369], ["O", "8f", 0.1694, 0.4714, 0.9136]], "relaxed_in": "r²SCAN", "starting_structure": "a measured one from the Crystallography Open Database"}, "ground_state": {"method": "r²SCAN", "program": "our DFT code", "energy_above_hull_meV_per_atom": 55, "magnetic_order": "none"}, "notes_on_the_results": {"notes": ["No conductivity was calculated, since the Boltzmann equation needs every phonon to be real.", "There are imaginary modes at 6 of the 6 wavevectors that were calculated. The lowest calculated mode is 401i cm⁻¹ at Γ. It has 85% of its kinetic energy on H and 11% on N. H moves furthest. So the crystal would distort at 0 K, unless zero-point motion prevents it. Heat can make such a structure stable, which harmonic phonons can't show.", "The remaining notes are on the crystal's structure and ground state.", "Another structure of this formula, one from the Materials Project in space group Cc, lies 7 meV per atom below the crystal."]}, "run_times": {"this_property": ["Our DFT code, r²SCAN single point (24 atoms, 48 k-points): 20 s on 4 vCPUs (AMD EPYC).", "Our DFT code, r²SCAN single point, 167 runs: from 8 s (24 atoms, 48 k-points) to 26 s (48 atoms, 24 k-points) on 16 vCPUs (AMD EPYC), summing to 49 min.", "Our DFT code, r²SCAN DFPT permittivity and Born charges with their ground state (24 atoms, 30 k-points, further k-points of its own for the field's response): 16 s on 16 vCPUs (AMD EPYC).", "phonopy, phonon spectrum and thermal properties from given force constants (24 atoms): 7 s on 4 vCPUs (AMD EPYC).", "phonopy, phonon density of states from given force constants (24 atoms): 3 s on 4 vCPUs (AMD EPYC).", "Together these used 13 vCPU-hours."]}}